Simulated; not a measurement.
{"formula": "EuPdIn", "space_group": "Pnma", "property": "Mössbauer parameters", "of": {"nucleus": "151Eu"}, "method": {"name": "r²SCAN", "program": "dft", "known_error": "In our tests its isomer shifts missed 26 measured ones by 1.3 mm/s on average, of a range of 14."}, "notes": ["The parameters are for atoms at rest. Velocities are for the γ ray of 21.54 keV. The coupling is eQVzz, for the ground level's tabulated quadrupole moment Q of +903 mb (Stone, IAEA, INDC(NDS)-0833, 2021).", "The isomer shift is against EuF₃, from the density at the nucleus by a straight line that is fitted to the measured shifts of 26 sites. It spreads the shifts of Eu(II) about half as widely again as they are measured. For Eu(III) it has held only in oxides and a fluoride. Beside Cl and Br, r²SCAN left that ion partly divalent, and its shift 4 mm/s too low. We haven't compared this nucleus's calculated couplings with measured ones.", "Spin–orbit coupling is left out, which can move the gradients at and beside Eu and In. In our tests it moved some heavy elements' by next to nothing, and Bi's in Bi₂Se₃ by over half.", "The gradients are those of the magnetic state, whose order, uneven filling of the orbitals or slight distortion can give a site a gradient or an asymmetry that the structure's symmetry forbids.", "In a metal, Eu that is really trivalent or of intermediate valence can come out too nearly divalent, with a shift that is several mm/s too low.", "The remaining notes are on the crystal's structure and ground state.", "r²SCAN puts Eu's filled 4f levels too high, which narrows the gap of a compound of divalent Eu or closes it, and its volume can be 5% too small.", "r²SCAN can choose the wrong magnetic order in a metal."], "values": {"sites": {"Eu": {"isomer_shift_mm_per_s": -6.8, "quadrupole_coupling_mm_per_s": 8.2, "Vzz_1e21_V_per_m2": 6.52, "asymmetry": 0.18, "Vzz_axis": "at 12° to its shortest bond (to Pd)"}}}, "structure": {"cell": {"a": 7.431, "b": 4.494, "c": 8.498}, "sites": [["Eu", "4c", 0.0364, 0.25, 0.1789], ["Pd", "4c", 0.2693, 0.25, 0.8763], ["In", "4c", 0.1443, 0.25, 0.5629]], "relaxed_in": "r²SCAN", "starting_structure": "a calculated one from the Materials Project"}, "ground_state": {"method": "r²SCAN", "program": "dft", "energy_above_hull_meV_per_atom": 0, "magnetic_order": "antiferromagnetic"}, "notes_on_the_results": {"notes": ["No hyperfine field is given, since in our tests at Eu and Gd its contact part was 3 to 8 times the whole measured field."]}, "run_times": {"this_property": ["r²SCAN single point with electric field gradients, 2 runs (24 atoms, spin-polarised): 93 s (160 k-points) and 3.2 min (336 k-points) on 16 vCPUs (AMD EPYC)."]}}